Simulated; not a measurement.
{"material": "amorphous La₀.₇Zn₀.₃O₁.₁₆N₀.₁₃ on GaN", "family": "amorphous insulators on GaN and silicon carbide", "design": {"channel": "GaN", "host": "La", "guest": "Zn", "share": 0.3, "nitrogen": 0.1}, "what": "one periodic stack of amorphous La₀.₇Zn₀.₃O₁.₁₆N₀.₁₃ and GaN(0001), with two interfaces", "formula": "Ga120La33Zn14H18N127O62", "method": "Quenched from the melt with the learned potential PET-MAD, and partly relaxed in r²SCAN with the channel's inner planes held. The barriers use this stack's line-up, HSE06 edges for the channel, and dielectric-dependent PBE0 edges for the vibrating glass. The channel is two mirrored halves, whose backs are capped with hydrogen and face each other across a gap.", "check_against_measurements": {"summary": "Barriers for holes were compared with 18 photoemission values from three groups, mostly of simple oxides on GaN. A change of insulator within one group's values was 0.63 eV off, against 1.03 eV for predicting no change, but among the metal oxides alone it was hardly better than predicting no change. Barriers for electrons failed the same check (1.6 eV off, no better than no change), and oxynitrides, the interface's own dipole and the other properties are unchecked.", "properties": {"barrier for holes": {"bar": "missed, with an error in a change of 0.63 eV, where 0.5 was allowed and predicting no change gives 1.03", "least_change_taken_as_resolved": "0.65 eV"}}, "failed": {"barrier for electrons": "an error in a change of 1.63 eV, against a bar of 0.50 and 1.60 for predicting no change"}}, "known_limit": "Against 12 measured cases on GaN and SiC, ten of this method's conduction edges were within about 0.8 eV, as often high as low. MgO's was about 3 eV too low, and that of an oxide of Al and Ti 1.5 eV too high. So a change in the barrier for electrons between insulators was no better than predicting none.", "caveats": ["By our own rule, a cell is partly crystallised if its cations' strongest Bragg peak is over half a perfect crystal's. Glassy ones have 0.15 to 0.4 of it, and some lie between.", "The hybrid's gaps of these glasses can miss those of real films by about 2 eV either way. Silica's is 9.9 eV against a measured 8.9 (Afanas'ev and Stesmans, 2000), and MgO's barriers on GaN are 2.3 eV for holes and 0.1 for electrons, against a measured 1.2 and 2.8 (Supardan and colleagues, 2019)."], "against_photoemission": "This very pair wasn't compared. In the check's La₂O₃ on GaN, the barrier for holes is 0.97 eV below one group's measured value. Nitrogen moves the valence edge, and this design may miss by another amount.", "quench_ps": 13.8, "partly_crystallised": false, "strongest_bragg_peak_of_the_cations": 0.186, "barriers_ev": {"electrons": 1.204, "holes": -0.551}, "r2scan_gap_at_one_k_point_ev": 1.262, "largest_force_left_ev_angstrom": 0.096, "structure_from_learned_potential": {"lattice_angstrom": [[9.567, 5.524, 0.0], [-9.567, 5.524, 0.0], [0.0, 0.0, 48.502]], "sites_fractional": [["Ga", 0.0011, 0.4953, 0.5682], ["Ga", 0.1592, 0.8273, 0.5781], ["Ga", 0.0044, 0.003, 0.5768], ["Ga", 0.174, 0.3378, 0.58], ["Ga", 0.3371, 0.6711, 0.5795], ["Ga", 0.3419, 0.1582, 0.5776], ["Ga", 0.4995, 0.4934, 0.5797], ["Ga", 0.6646, 0.8365, 0.583], ["Ga", 0.482, 0.0086, 0.5796], ["Ga", 0.6704, 0.3332, 0.5794], ["Ga", 0.8301, 0.6715, 0.5792], ["Ga", 0.8341, 0.1623, 0.5782], ["N", 0.1675, 0.6647, 0.5649], ["N", 0.3183, 0.9861, 0.5614], ["N", 0.1758, 0.1714, 0.5661], ["N", 0.3377, 0.5044, 0.5659], ["N", 0.5017, 0.844, 0.5679], ["N", 0.5054, 0.3317, 0.565], ["N", 0.6619, 0.6671, 0.567], ["N", 0.8326, 0.9962, 0.5656], ["N", 0.6645, 0.1641, 0.5665], ["N", 0.8352, 0.5033, 0.5658], ["N", 0.9961, 0.8311, 0.5647], ["N", 0.0021, 0.3285, 0.5644], ["Ga", 0.1704, 0.6702, 0.5239], ["Ga", 0.3322, 0.9987, 0.5231], ["Ga", 0.1686, 0.1674, 0.5254], ["Ga", 0.3343, 0.5007, 0.5256], ["Ga", 0.5015, 0.8359, 0.5264], ["Ga", 0.5003, 0.3334, 0.525], ["Ga", 0.6653, 0.6673, 0.526], ["Ga", 0.8322, 0.9979, 0.5253], ["Ga", 0.6657, 0.1657, 0.5256], ["Ga", 0.8304, 0.5006, 0.5241], ["Ga", 1.0, 0.8331, 0.5248], ["Ga", 0.0006, 0.3295, 0.5236], ["N", 0.0, 0.5, 0.5117], ["N", 0.1667, 0.8333, 0.5117], ["N", 0.0, 0.0, 0.5117], ["N", 0.1667, 0.3333, 0.5117], ["N", 0.3333, 0.6667, 0.5117], ["N", 0.3333, 0.1667, 0.5117], ["N", 0.5, 0.5, 0.5117], ["N", 0.6667, 0.8333, 0.5117], ["N", 0.5, 0.0, 0.5117], ["N", 0.6667, 0.3333, 0.5117], ["N", 0.8333, 0.6667, 0.5117], ["N", 0.8333, 0.1667, 0.5117], ["Ga", 0.0, 0.5, 0.4714], ["Ga", 0.1667, 0.8333, 0.4714], ["Ga", 0.0, 0.0, 0.4714], ["Ga", 0.1667, 0.3333, 0.4714], ["Ga", 0.3333, 0.6667, 0.4714], ["Ga", 0.3333, 0.1667, 0.4714], ["Ga", 0.5, 0.5, 0.4714], ["Ga", 0.6667, 0.8333, 0.4714], ["Ga", 0.5, 0.0, 0.4714], ["Ga", 0.6667, 0.3333, 0.4714], ["Ga", 0.8333, 0.6667, 0.4714], ["Ga", 0.8333, 0.1667, 0.4714], ["N", 0.1667, 0.6667, 0.4582], ["N", 0.3333, 1.0, 0.4582], ["N", 0.1667, 0.1667, 0.4582], ["N", 0.3333, 0.5, 0.4582], ["N", 0.5, 0.8333, 0.4582], ["N", 0.5, 0.3333, 0.4582], ["N", 0.6667, 0.6667, 0.4582], ["N", 0.8333, 1.0, 0.4582], ["N", 0.6667, 0.1667, 0.4582], ["N", 0.8333, 0.5, 0.4582], ["N", 0.0, 0.8333, 0.4582], ["N", 1.0, 0.3333, 0.4582], ["Ga", 0.1667, 0.6667, 0.4178], ["Ga", 0.3333, 1.0, 0.4178], ["Ga", 0.1667, 0.1667, 0.4178], ["Ga", 0.3333, 0.5, 0.4178], ["Ga", 0.5, 0.8333, 0.4178], ["Ga", 0.5, 0.3333, 0.4178], ["Ga", 0.6667, 0.6667, 0.4178], ["Ga", 0.8333, 1.0, 0.4178], ["Ga", 0.6667, 0.1667, 0.4178], ["Ga", 0.8333, 0.5, 0.4178], ["Ga", 0.0, 0.8333, 0.4178], ["Ga", 1.0, 0.3333, 0.4178], ["N", 0.0, 0.5, 0.4046], ["N", 0.1667, 0.8333, 0.4046], ["N", 0.0, 0.0, 0.4046], ["N", 0.1667, 0.3333, 0.4046], ["N", 0.3333, 0.6667, 0.4046], ["N", 0.3333, 0.1667, 0.4046], ["N", 0.5, 0.5, 0.4046], ["N", 0.6667, 0.8333, 0.4046], ["N", 0.5, 0.0, 0.4046], ["N", 0.6667, 0.3333, 0.4046], ["N", 0.8333, 0.6667, 0.4046], ["N", 0.8333, 0.1667, 0.4046], ["Ga", 0.0, 0.5, 0.3643], ["Ga", 0.1667, 0.8333, 0.3643], ["Ga", 0.0, 0.0, 0.3643], ["Ga", 0.1667, 0.3333, 0.3643], ["Ga", 0.3333, 0.6667, 0.3643], ["Ga", 0.3333, 0.1667, 0.3643], ["Ga", 0.5, 0.5, 0.3643], ["Ga", 0.6667, 0.8333, 0.3643], ["Ga", 0.5, 0.0, 0.3643], ["Ga", 0.6667, 0.3333, 0.3643], ["Ga", 0.8333, 0.6667, 0.3643], ["Ga", 0.8333, 0.1667, 0.3643], ["N", 0.1667, 0.6667, 0.3511], ["N", 0.3333, 1.0, 0.3511], ["N", 0.1667, 0.1667, 0.3511], ["N", 0.3333, 0.5, 0.3511], ["N", 0.5, 0.8333, 0.3511], ["N", 0.5, 0.3333, 0.3511], ["N", 0.6667, 0.6667, 0.3511], ["N", 0.8333, 1.0, 0.3511], ["N", 0.6667, 0.1667, 0.3511], ["N", 0.8333, 0.5, 0.3511], ["N", 0.0, 0.8333, 0.3511], ["N", 1.0, 0.3333, 0.3511], ["H", 0.3333, 1.0, 0.3301], ["H", 0.1667, 0.1667, 0.3301], ["H", 0.3333, 0.5, 0.3301], ["H", 0.5, 0.8333, 0.3301], ["H", 0.6667, 0.6667, 0.3301], ["H", 0.6667, 0.1667, 0.3301], ["H", 0.8333, 0.5, 0.3301], ["H", 0.0, 0.8333, 0.3301], ["H", 1.0, 0.3333, 0.3301], ["Ga", 0.0008, 0.4987, 0.0091], ["Ga", 0.1663, 0.8366, 0.9996], ["Ga", 0.0014, 0.0054, 0.9995], ["Ga", 0.1684, 0.3353, 0.0003], ["Ga", 0.3379, 0.6695, 0.0082], ["Ga", 0.3382, 0.1663, 0.001], ["Ga", 0.503, 0.503, 0.997], ["Ga", 0.6698, 0.835, 0.999], ["Ga", 0.5016, 0.9997, 0.0032], ["Ga", 0.66, 0.3297, 0.9965], ["Ga", 0.8354, 0.6723, 0.9981], ["Ga", 0.8309, 0.1682, 0.9971], ["N", 0.1684, 0.6691, 0.0134], ["N", 0.332, 0.9979, 0.0144], ["N", 0.1708, 0.1696, 0.0134], ["N", 0.3358, 0.5012, 0.0133], ["N", 0.5045, 0.8331, 0.0152], ["N", 0.5019, 0.3374, 0.0124], ["N", 0.6684, 0.6669, 0.0124], ["N", 0.8343, 0.0048, 0.0124], ["N", 0.6682, 0.1714, 0.0129], ["N", 0.8327, 0.5003, 0.0114], ["N", 0.0004, 0.8361, 0.0128], ["N", 0.0, 0.3313, 0.0136], ["Ga", 0.1676, 0.6694, 0.0555], ["Ga", 0.333, 0.0003, 0.0541], ["Ga", 0.1671, 0.166, 0.0535], ["Ga", 0.3344, 0.4977, 0.0542], ["Ga", 0.5033, 0.8353, 0.0552], ["Ga", 0.5006, 0.3342, 0.0529], ["Ga", 0.6665, 0.6666, 0.0527], ["Ga", 0.8336, 0.0007, 0.0528], ["Ga", 0.6683, 0.1688, 0.0531], ["Ga", 0.8294, 0.4998, 0.0537], ["Ga", 0.9994, 0.834, 0.0531], ["Ga", 0.9995, 0.3295, 0.0544], ["N", 0.0, 0.5, 0.0667], ["N", 0.1667, 0.8333, 0.0667], ["N", 0.0, 0.0, 0.0667], ["N", 0.1667, 0.3333, 0.0667], ["N", 0.3333, 0.6667, 0.0667], ["N", 0.3333, 0.1667, 0.0667], ["N", 0.5, 0.5, 0.0667], ["N", 0.6667, 0.8333, 0.0667], ["N", 0.5, 0.0, 0.0667], ["N", 0.6667, 0.3333, 0.0667], ["N", 0.8333, 0.6667, 0.0667], ["N", 0.8333, 0.1667, 0.0667], ["Ga", 0.0, 0.5, 0.1071], ["Ga", 0.1667, 0.8333, 0.1071], ["Ga", 0.0, 0.0, 0.1071], ["Ga", 0.1667, 0.3333, 0.1071], ["Ga", 0.3333, 0.6667, 0.1071], ["Ga", 0.3333, 0.1667, 0.1071], ["Ga", 0.5, 0.5, 0.1071], ["Ga", 0.6667, 0.8333, 0.1071], ["Ga", 0.5, 0.0, 0.1071], ["Ga", 0.6667, 0.3333, 0.1071], ["Ga", 0.8333, 0.6667, 0.1071], ["Ga", 0.8333, 0.1667, 0.1071], ["N", 0.1667, 0.6667, 0.1203], ["N", 0.3333, 1.0, 0.1203], ["N", 0.1667, 0.1667, 0.1203], ["N", 0.3333, 0.5, 0.1203], ["N", 0.5, 0.8333, 0.1203], ["N", 0.5, 0.3333, 0.1203], ["N", 0.6667, 0.6667, 0.1203], ["N", 0.8333, 1.0, 0.1203], ["N", 0.6667, 0.1667, 0.1203], ["N", 0.8333, 0.5, 0.1203], ["N", 0.0, 0.8333, 0.1203], ["N", 1.0, 0.3333, 0.1203], ["Ga", 0.1667, 0.6667, 0.1606], ["Ga", 0.3333, 1.0, 0.1606], ["Ga", 0.1667, 0.1667, 0.1606], ["Ga", 0.3333, 0.5, 0.1606], ["Ga", 0.5, 0.8333, 0.1606], ["Ga", 0.5, 0.3333, 0.1606], ["Ga", 0.6667, 0.6667, 0.1606], ["Ga", 0.8333, 1.0, 0.1606], ["Ga", 0.6667, 0.1667, 0.1606], ["Ga", 0.8333, 0.5, 0.1606], ["Ga", 0.0, 0.8333, 0.1606], ["Ga", 1.0, 0.3333, 0.1606], ["N", 0.0, 0.5, 0.1738], ["N", 0.1667, 0.8333, 0.1738], ["N", 0.0, 0.0, 0.1738], ["N", 0.1667, 0.3333, 0.1738], ["N", 0.3333, 0.6667, 0.1738], ["N", 0.3333, 0.1667, 0.1738], ["N", 0.5, 0.5, 0.1738], ["N", 0.6667, 0.8333, 0.1738], ["N", 0.5, 0.0, 0.1738], ["N", 0.6667, 0.3333, 0.1738], ["N", 0.8333, 0.6667, 0.1738], ["N", 0.8333, 0.1667, 0.1738], ["Ga", 0.0, 0.5, 0.2142], ["Ga", 0.1667, 0.8333, 0.2142], ["Ga", 0.0, 0.0, 0.2142], ["Ga", 0.1667, 0.3333, 0.2142], ["Ga", 0.3333, 0.6667, 0.2142], ["Ga", 0.3333, 0.1667, 0.2142], ["Ga", 0.5, 0.5, 0.2142], ["Ga", 0.6667, 0.8333, 0.2142], ["Ga", 0.5, 0.0, 0.2142], ["Ga", 0.6667, 0.3333, 0.2142], ["Ga", 0.8333, 0.6667, 0.2142], ["Ga", 0.8333, 0.1667, 0.2142], ["N", 0.1667, 0.6667, 0.2274], ["N", 0.3333, 1.0, 0.2274], ["N", 0.1667, 0.1667, 0.2274], ["N", 0.3333, 0.5, 0.2274], ["N", 0.5, 0.8333, 0.2274], ["N", 0.5, 0.3333, 0.2274], ["N", 0.6667, 0.6667, 0.2274], ["N", 0.8333, 1.0, 0.2274], ["N", 0.6667, 0.1667, 0.2274], ["N", 0.8333, 0.5, 0.2274], ["N", 0.0, 0.8333, 0.2274], ["N", 1.0, 0.3333, 0.2274], ["H", 0.3333, 1.0, 0.2484], ["H", 0.1667, 0.1667, 0.2484], ["H", 0.3333, 0.5, 0.2484], ["H", 0.5, 0.8333, 0.2484], ["H", 0.6667, 0.6667, 0.2484], ["H", 0.6667, 0.1667, 0.2484], ["H", 0.8333, 0.5, 0.2484], ["H", 0.0, 0.8333, 0.2484], ["H", 1.0, 0.3333, 0.2484], ["Zn", 0.2018, 0.1878, 0.952], ["La", 0.3285, 0.5081, 0.9271], ["Zn", 0.344, 0.9757, 0.9489], ["O", 0.8132, 0.4277, 0.6741], ["La", 0.425, 0.9767, 0.8662], ["O", 0.0023, 0.4867, 0.8422], ["O", 0.4947, 0.5117, 0.9596], ["La", 0.0022, 0.6954, 0.7556], ["O", 0.1409, 0.8071, 0.6168], ["O", 0.2637, 0.1114, 0.7284], ["O", 0.6521, 0.7694, 0.7849], ["O", 0.3975, 0.5606, 0.7372], ["La", 0.0942, 0.9369, 0.6963], ["O", 0.4949, 0.4312, 0.6806], ["La", 0.9551, 0.7857, 0.8586], ["N", 0.0685, 0.2664, 0.7314], ["O", 0.8612, 0.1724, 0.6156], ["La", 0.7879, 0.2802, 0.8601], ["Zn", 0.1487, 0.1566, 0.8796], ["O", 0.8902, 0.4683, 0.7739], ["O", 0.5728, 0.0837, 0.6582], ["O", 0.6661, 0.8358, 0.9619], ["La", 0.697, 0.4944, 0.7048], ["La", 0.9824, 0.2288, 0.9234], ["O", 0.6756, 0.035, 0.8603], ["N", 0.6248, 0.9043, 0.721], ["Zn", 0.6514, 0.0673, 0.739], ["La", 0.4631, 0.539, 0.783], ["O", 0.8994, 0.9297, 0.6693], ["O", 0.4403, 0.7455, 0.6747], ["O", 0.1723, 0.3379, 0.9629], ["La", 0.6248, 0.9758, 0.9313], ["Zn", 0.4168, 0.0864, 0.7144], ["O", 0.2114, 0.1969, 0.8405], ["O", 0.9472, 0.6582, 0.9063], ["N", 0.6094, 0.2208, 0.7219], ["La", 0.0374, 0.1802, 0.6474], ["O", 0.1971, 0.3859, 0.6767], ["O", 0.013, 0.2428, 0.8055], ["N", 0.9731, 0.9289, 0.7619], ["O", 0.12, 0.6239, 0.6644], ["La", 0.4933, 0.2816, 0.9196], ["O", 0.8334, 0.9965, 0.9123], ["O", 0.6834, 0.1211, 0.7767], ["O", 0.6629, 0.5358, 0.7508], ["O", 0.4233, 0.2939, 0.7844], ["O", 0.3365, 0.688, 0.617], ["La", 0.3641, 0.7464, 0.7214], ["La", 0.1015, 0.5906, 0.8859], ["O", 0.8371, 0.6742, 0.6177], ["La", 0.9456, 0.5617, 0.6343], ["N", 0.859, 0.9242, 0.8332], ["La", 0.2461, 0.0536, 0.7795], ["La", 0.3026, 0.3426, 0.7145], ["Zn", 0.8507, 0.8433, 0.6319], ["O", 0.5067, 0.7478, 0.9113], ["O", 0.6608, 0.3453, 0.9585], ["Zn", 0.7221, 0.1888, 0.6331], ["La", 0.3298, 0.8451, 0.6488], ["O", 0.4913, 0.9687, 0.9669], ["La", 0.0513, 0.3916, 0.7698], ["La", 0.6819, 0.6885, 0.9288], ["N", 0.9886, 0.7341, 0.8077], ["La", 0.1842, 0.4038, 0.838], ["O", 0.2441, 0.853, 0.7663], ["La", 0.2421, 0.7593, 0.8125], ["La", 0.5224, 0.6711, 0.8651], ["O", 0.4831, 0.4485, 0.6169], ["La", 0.4952, 0.2794, 0.6436], ["La", 0.0337, 0.8727, 0.9307], ["O", 0.4595, 0.8112, 0.832], ["O", 0.2812, 0.5395, 0.878], ["Zn", 0.1985, 0.0085, 0.6252], ["O", 0.8541, 0.1902, 0.6752], ["O", 0.4423, 0.4929, 0.8311], ["O", 0.0873, 0.9659, 0.8872], ["O", 0.0074, 0.2231, 0.8717], ["O", 0.0218, 0.0277, 0.9617], ["O", 0.7105, 0.3472, 0.6174], ["La", 0.4569, 0.2874, 0.8353], ["O", 0.3632, 0.0341, 0.8197], ["O", 0.8523, 0.6757, 0.9603], ["Zn", 0.8902, 0.5329, 0.8145], ["O", 0.8942, 0.72, 0.7132], ["O", 0.2433, 0.2527, 0.9137], ["O", 0.7015, 0.3778, 0.8217], ["O", 0.5228, 0.4909, 0.9025], ["O", 0.8335, 0.1958, 0.96], ["O", 0.4226, 0.0249, 0.9132], ["Zn", 0.0062, 0.0981, 0.7476], ["La", 0.6824, 0.9325, 0.6722], ["N", 0.4013, 0.0927, 0.6108], ["O", 0.1072, 0.5023, 0.9294], ["Zn", 0.702, 0.2171, 0.6883], ["O", 0.7493, 0.7546, 0.8806], ["O", 0.2985, 0.9075, 0.6971], ["O", 0.6777, 0.8404, 0.6213], ["O", 0.1784, 0.3578, 0.6174], ["O", 0.8454, 0.3398, 0.9045], ["O", 0.1682, 0.828, 0.9617], ["Zn", 0.0122, 0.1051, 0.8292], ["La", 0.3714, 0.5383, 0.6451], ["O", 0.197, 0.7896, 0.8593], ["La", 0.7347, 0.7861, 0.7412], ["La", 0.0255, 0.4262, 0.6954], ["La", 0.8886, 0.4828, 0.9425], ["O", 0.3468, 0.1518, 0.9625], ["O", 0.2245, 0.1026, 0.6612], ["Zn", 0.8132, 0.9687, 0.8728], ["Zn", 0.8991, 0.8477, 0.7995], ["La", 0.6749, 0.962, 0.8106], ["O", 0.0241, 0.0045, 0.6147], ["La", 0.6501, 0.3168, 0.7725], ["O", 0.249, 0.5486, 0.7958], ["O", 0.5465, 0.2258, 0.8726], ["O", 0.111, 0.5786, 0.7325]]}, "structure_after_r2scan": {"lattice_angstrom": [[9.567, 5.524, 0.0], [-9.567, 5.524, 0.0], [0.0, 0.0, 48.502]], "sites_fractional": [["Ga", 0.0007, 0.4954, 0.5688], ["Ga", 0.1581, 0.8263, 0.5783], ["Ga", 0.0021, 0.0016, 0.5769], ["Ga", 0.1725, 0.3358, 0.5802], ["Ga", 0.3355, 0.6694, 0.58], ["Ga", 0.3395, 0.157, 0.5778], ["Ga", 0.4985, 0.492, 0.5803], ["Ga", 0.6624, 0.8353, 0.5829], ["Ga", 0.4804, 0.0084, 0.5801], ["Ga", 0.6689, 0.3313, 0.5797], ["Ga", 0.8286, 0.6713, 0.5791], ["Ga", 0.8323, 0.1613, 0.5785], ["N", 0.167, 0.6643, 0.5648], ["N", 0.3173, 0.9854, 0.5614], ["N", 0.1738, 0.1698, 0.5659], ["N", 0.3366, 0.503, 0.566], ["N", 0.4994, 0.8428, 0.5679], ["N", 0.504, 0.3303, 0.565], ["N", 0.6601, 0.666, 0.5667], ["N", 0.8311, 0.9956, 0.5655], ["N", 0.6631, 0.1629, 0.5664], ["N", 0.834, 0.5025, 0.5659], ["N", 0.9953, 0.8305, 0.5645], ["N", 0.0011, 0.3283, 0.5646], ["Ga", 0.1703, 0.6701, 0.5242], ["Ga", 0.3322, 0.9986, 0.5233], ["Ga", 0.1685, 0.1673, 0.5255], ["Ga", 0.3344, 0.5007, 0.5259], ["Ga", 0.5011, 0.836, 0.5268], ["Ga", 0.5002, 0.3333, 0.5253], ["Ga", 0.6648, 0.6671, 0.5262], ["Ga", 0.832, 0.9979, 0.5255], ["Ga", 0.6653, 0.1654, 0.5258], ["Ga", 0.8304, 0.5006, 0.5244], ["Ga", 0.9999, 0.8331, 0.5249], ["Ga", 0.0006, 0.3296, 0.524], ["N", 0.0, 0.5, 0.5117], ["N", 0.1667, 0.8333, 0.5117], ["N", 0.0, 0.0, 0.5117], ["N", 0.1667, 0.3333, 0.5117], ["N", 0.3333, 0.6667, 0.5117], ["N", 0.3333, 0.1667, 0.5117], ["N", 0.5, 0.5, 0.5117], ["N", 0.6667, 0.8333, 0.5117], ["N", 0.5, 0.0, 0.5117], ["N", 0.6667, 0.3333, 0.5117], ["N", 0.8333, 0.6667, 0.5117], ["N", 0.8333, 0.1667, 0.5117], ["Ga", 0.0, 0.5, 0.4714], ["Ga", 0.1667, 0.8333, 0.4714], ["Ga", 0.0, 0.0, 0.4714], ["Ga", 0.1667, 0.3333, 0.4714], ["Ga", 0.3333, 0.6667, 0.4714], ["Ga", 0.3333, 0.1667, 0.4714], ["Ga", 0.5, 0.5, 0.4714], ["Ga", 0.6667, 0.8333, 0.4714], ["Ga", 0.5, 0.0, 0.4714], ["Ga", 0.6667, 0.3333, 0.4714], ["Ga", 0.8333, 0.6667, 0.4714], ["Ga", 0.8333, 0.1667, 0.4714], ["N", 0.1667, 0.6667, 0.4582], ["N", 0.3333, 1.0, 0.4582], ["N", 0.1667, 0.1667, 0.4582], ["N", 0.3333, 0.5, 0.4582], ["N", 0.5, 0.8333, 0.4582], ["N", 0.5, 0.3333, 0.4582], ["N", 0.6667, 0.6667, 0.4582], ["N", 0.8333, 1.0, 0.4582], ["N", 0.6667, 0.1667, 0.4582], ["N", 0.8333, 0.5, 0.4582], ["N", 0.0, 0.8333, 0.4582], ["N", 1.0, 0.3333, 0.4582], ["Ga", 0.1667, 0.6667, 0.4178], ["Ga", 0.3333, 1.0, 0.4178], ["Ga", 0.1667, 0.1667, 0.4178], ["Ga", 0.3333, 0.5, 0.4178], ["Ga", 0.5, 0.8333, 0.4178], ["Ga", 0.5, 0.3333, 0.4178], ["Ga", 0.6667, 0.6667, 0.4178], ["Ga", 0.8333, 1.0, 0.4178], ["Ga", 0.6667, 0.1667, 0.4178], ["Ga", 0.8333, 0.5, 0.4178], ["Ga", 0.0, 0.8333, 0.4178], ["Ga", 1.0, 0.3333, 0.4178], ["N", 0.0, 0.5, 0.4046], ["N", 0.1667, 0.8333, 0.4046], ["N", 0.0, 0.0, 0.4046], ["N", 0.1667, 0.3333, 0.4046], ["N", 0.3333, 0.6667, 0.4046], ["N", 0.3333, 0.1667, 0.4046], ["N", 0.5, 0.5, 0.4046], ["N", 0.6667, 0.8333, 0.4046], ["N", 0.5, 0.0, 0.4046], ["N", 0.6667, 0.3333, 0.4046], ["N", 0.8333, 0.6667, 0.4046], ["N", 0.8333, 0.1667, 0.4046], ["Ga", 0.0, 0.5, 0.3643], ["Ga", 0.1667, 0.8333, 0.3643], ["Ga", 0.0, 0.0, 0.3643], ["Ga", 0.1667, 0.3333, 0.3643], ["Ga", 0.3333, 0.6667, 0.3643], ["Ga", 0.3333, 0.1667, 0.3643], ["Ga", 0.5, 0.5, 0.3643], ["Ga", 0.6667, 0.8333, 0.3643], ["Ga", 0.5, 0.0, 0.3643], ["Ga", 0.6667, 0.3333, 0.3643], ["Ga", 0.8333, 0.6667, 0.3643], ["Ga", 0.8333, 0.1667, 0.3643], ["N", 0.1667, 0.6667, 0.3511], ["N", 0.3333, 1.0, 0.3511], ["N", 0.1667, 0.1667, 0.3511], ["N", 0.3333, 0.5, 0.3511], ["N", 0.5, 0.8333, 0.3511], ["N", 0.5, 0.3333, 0.3511], ["N", 0.6667, 0.6667, 0.3511], ["N", 0.8333, 1.0, 0.3511], ["N", 0.6667, 0.1667, 0.3511], ["N", 0.8333, 0.5, 0.3511], ["N", 0.0, 0.8333, 0.3511], ["N", 1.0, 0.3333, 0.3511], ["H", 0.3333, 1.0, 0.3301], ["H", 0.1667, 0.1667, 0.3301], ["H", 0.3333, 0.5, 0.3301], ["H", 0.5, 0.8333, 0.3301], ["H", 0.6667, 0.6667, 0.3301], ["H", 0.6667, 0.1667, 0.3301], ["H", 0.8333, 0.5, 0.3301], ["H", 0.0, 0.8333, 0.3301], ["H", 1.0, 0.3333, 0.3301], ["Ga", 0.0015, 0.499, 0.0082], ["Ga", 0.1655, 0.8382, 0.9989], ["Ga", 0.0016, 0.0066, 0.9995], ["Ga", 0.1681, 0.3353, 0.9998], ["Ga", 0.3393, 0.6716, 0.0067], ["Ga", 0.3383, 0.1663, 0.0005], ["Ga", 0.5024, 0.5033, 0.9968], ["Ga", 0.67, 0.8342, 0.9989], ["Ga", 0.4994, 0.9972, 0.0022], ["Ga", 0.6594, 0.3297, 0.9958], ["Ga", 0.8348, 0.6723, 0.9982], ["Ga", 0.8295, 0.167, 0.9967], ["N", 0.1689, 0.6704, 0.0131], ["N", 0.3317, 0.998, 0.0143], ["N", 0.1718, 0.1707, 0.0135], ["N", 0.3349, 0.5021, 0.0132], ["N", 0.5056, 0.8334, 0.0154], ["N", 0.5019, 0.3375, 0.0123], ["N", 0.6679, 0.6662, 0.0127], ["N", 0.8342, 0.005, 0.0126], ["N", 0.6658, 0.1696, 0.0124], ["N", 0.8328, 0.4997, 0.0115], ["N", 0.0001, 0.8368, 0.0129], ["N", 0.9991, 0.3309, 0.0134], ["Ga", 0.1678, 0.6696, 0.0549], ["Ga", 0.333, 0.0003, 0.0537], ["Ga", 0.1674, 0.1662, 0.0532], ["Ga", 0.3343, 0.4983, 0.0537], ["Ga", 0.5032, 0.8351, 0.0548], ["Ga", 0.5005, 0.3342, 0.0525], ["Ga", 0.6663, 0.6666, 0.0526], ["Ga", 0.8334, 0.0008, 0.0526], ["Ga", 0.6675, 0.1683, 0.0525], ["Ga", 0.8294, 0.4997, 0.0532], ["Ga", 0.9994, 0.8341, 0.0529], ["Ga", 0.9993, 0.3295, 0.054], ["N", 0.0, 0.5, 0.0667], ["N", 0.1667, 0.8333, 0.0667], ["N", 0.0, 0.0, 0.0667], ["N", 0.1667, 0.3333, 0.0667], ["N", 0.3333, 0.6667, 0.0667], ["N", 0.3333, 0.1667, 0.0667], ["N", 0.5, 0.5, 0.0667], ["N", 0.6667, 0.8333, 0.0667], ["N", 0.5, 0.0, 0.0667], ["N", 0.6667, 0.3333, 0.0667], ["N", 0.8333, 0.6667, 0.0667], ["N", 0.8333, 0.1667, 0.0667], ["Ga", 0.0, 0.5, 0.1071], ["Ga", 0.1667, 0.8333, 0.1071], ["Ga", 0.0, 0.0, 0.1071], ["Ga", 0.1667, 0.3333, 0.1071], ["Ga", 0.3333, 0.6667, 0.1071], ["Ga", 0.3333, 0.1667, 0.1071], ["Ga", 0.5, 0.5, 0.1071], ["Ga", 0.6667, 0.8333, 0.1071], ["Ga", 0.5, 0.0, 0.1071], ["Ga", 0.6667, 0.3333, 0.1071], ["Ga", 0.8333, 0.6667, 0.1071], ["Ga", 0.8333, 0.1667, 0.1071], ["N", 0.1667, 0.6667, 0.1203], ["N", 0.3333, 1.0, 0.1203], ["N", 0.1667, 0.1667, 0.1203], ["N", 0.3333, 0.5, 0.1203], ["N", 0.5, 0.8333, 0.1203], ["N", 0.5, 0.3333, 0.1203], ["N", 0.6667, 0.6667, 0.1203], ["N", 0.8333, 1.0, 0.1203], ["N", 0.6667, 0.1667, 0.1203], ["N", 0.8333, 0.5, 0.1203], ["N", 0.0, 0.8333, 0.1203], ["N", 1.0, 0.3333, 0.1203], ["Ga", 0.1667, 0.6667, 0.1606], ["Ga", 0.3333, 1.0, 0.1606], ["Ga", 0.1667, 0.1667, 0.1606], ["Ga", 0.3333, 0.5, 0.1606], ["Ga", 0.5, 0.8333, 0.1606], ["Ga", 0.5, 0.3333, 0.1606], ["Ga", 0.6667, 0.6667, 0.1606], ["Ga", 0.8333, 1.0, 0.1606], ["Ga", 0.6667, 0.1667, 0.1606], ["Ga", 0.8333, 0.5, 0.1606], ["Ga", 0.0, 0.8333, 0.1606], ["Ga", 1.0, 0.3333, 0.1606], ["N", 0.0, 0.5, 0.1738], ["N", 0.1667, 0.8333, 0.1738], ["N", 0.0, 0.0, 0.1738], ["N", 0.1667, 0.3333, 0.1738], ["N", 0.3333, 0.6667, 0.1738], ["N", 0.3333, 0.1667, 0.1738], ["N", 0.5, 0.5, 0.1738], ["N", 0.6667, 0.8333, 0.1738], ["N", 0.5, 0.0, 0.1738], ["N", 0.6667, 0.3333, 0.1738], ["N", 0.8333, 0.6667, 0.1738], ["N", 0.8333, 0.1667, 0.1738], ["Ga", 0.0, 0.5, 0.2142], ["Ga", 0.1667, 0.8333, 0.2142], ["Ga", 0.0, 0.0, 0.2142], ["Ga", 0.1667, 0.3333, 0.2142], ["Ga", 0.3333, 0.6667, 0.2142], ["Ga", 0.3333, 0.1667, 0.2142], ["Ga", 0.5, 0.5, 0.2142], ["Ga", 0.6667, 0.8333, 0.2142], ["Ga", 0.5, 0.0, 0.2142], ["Ga", 0.6667, 0.3333, 0.2142], ["Ga", 0.8333, 0.6667, 0.2142], ["Ga", 0.8333, 0.1667, 0.2142], ["N", 0.1667, 0.6667, 0.2274], ["N", 0.3333, 1.0, 0.2274], ["N", 0.1667, 0.1667, 0.2274], ["N", 0.3333, 0.5, 0.2274], ["N", 0.5, 0.8333, 0.2274], ["N", 0.5, 0.3333, 0.2274], ["N", 0.6667, 0.6667, 0.2274], ["N", 0.8333, 1.0, 0.2274], ["N", 0.6667, 0.1667, 0.2274], ["N", 0.8333, 0.5, 0.2274], ["N", 0.0, 0.8333, 0.2274], ["N", 1.0, 0.3333, 0.2274], ["H", 0.3333, 1.0, 0.2484], ["H", 0.1667, 0.1667, 0.2484], ["H", 0.3333, 0.5, 0.2484], ["H", 0.5, 0.8333, 0.2484], ["H", 0.6667, 0.6667, 0.2484], ["H", 0.6667, 0.1667, 0.2484], ["H", 0.8333, 0.5, 0.2484], ["H", 0.0, 0.8333, 0.2484], ["H", 1.0, 0.3333, 0.2484], ["Zn", 0.2042, 0.1898, 0.9517], ["La", 0.3248, 0.5068, 0.9263], ["Zn", 0.3367, 0.9696, 0.9474], ["O", 0.794, 0.4161, 0.6738], ["La", 0.4277, 0.9785, 0.8649], ["O", 0.0052, 0.4976, 0.8423], ["O", 0.49, 0.5128, 0.9598], ["La", 0.0048, 0.6958, 0.7549], ["O", 0.1376, 0.8044, 0.6166], ["O", 0.2555, 0.111, 0.7289], ["O", 0.6378, 0.7673, 0.7845], ["O", 0.3979, 0.5638, 0.7364], ["La", 0.0833, 0.9323, 0.697], ["O", 0.4852, 0.4255, 0.6802], ["La", 0.9519, 0.7858, 0.8579], ["N", 0.0593, 0.2639, 0.733], ["O", 0.8615, 0.1735, 0.6155], ["La", 0.7941, 0.2792, 0.8576], ["Zn", 0.1492, 0.1526, 0.8792], ["O", 0.8776, 0.472, 0.7731], ["O", 0.565, 0.0786, 0.6585], ["O", 0.6678, 0.8343, 0.9621], ["La", 0.6848, 0.4874, 0.706], ["La", 0.98, 0.2299, 0.923], ["O", 0.6742, 0.031, 0.8608], ["N", 0.6198, 0.9033, 0.7212], ["Zn", 0.6542, 0.0707, 0.7386], ["La", 0.4495, 0.5339, 0.783], ["O", 0.8913, 0.9266, 0.6694], ["O", 0.4307, 0.7381, 0.6752], ["O", 0.1693, 0.3371, 0.9626], ["La", 0.6206, 0.9701, 0.9316], ["Zn", 0.4059, 0.081, 0.7147], ["O", 0.2027, 0.1924, 0.8392], ["O", 0.9373, 0.6594, 0.9067], ["N", 0.5984, 0.2162, 0.7226], ["La", 0.0327, 0.1747, 0.6477], ["O", 0.1864, 0.3794, 0.677], ["O", 0.9548, 0.2312, 0.8138], ["N", 0.9722, 0.9256, 0.7614], ["O", 0.104, 0.6197, 0.6651], ["La", 0.4917, 0.2774, 0.9184], ["O", 0.8338, 0.994, 0.9138], ["O", 0.7123, 0.1414, 0.7752], ["O", 0.6434, 0.5251, 0.751], ["O", 0.4146, 0.2928, 0.7854], ["O", 0.3323, 0.6819, 0.6173], ["La", 0.3554, 0.7446, 0.7236], ["La", 0.0999, 0.5969, 0.8862], ["O", 0.8307, 0.6739, 0.6174], ["La", 0.9292, 0.5556, 0.6354], ["N", 0.8522, 0.9161, 0.8327], ["La", 0.245, 0.049, 0.7811], ["La", 0.2965, 0.3415, 0.7153], ["Zn", 0.8451, 0.8424, 0.6322], ["O", 0.5046, 0.7447, 0.9116], ["O", 0.6592, 0.3449, 0.9581], ["Zn", 0.728, 0.1904, 0.6357], ["La", 0.316, 0.833, 0.6503], ["O", 0.4714, 0.9439, 0.967], ["La", 0.0062, 0.3587, 0.773], ["La", 0.6776, 0.6814, 0.9281], ["N", 0.9925, 0.7374, 0.8074], ["La", 0.1769, 0.3993, 0.839], ["O", 0.2507, 0.8488, 0.7665], ["La", 0.2325, 0.7421, 0.8128], ["La", 0.5204, 0.6746, 0.8643], ["O", 0.484, 0.4472, 0.6171], ["La", 0.4921, 0.2724, 0.6443], ["La", 0.0207, 0.8765, 0.9303], ["O", 0.4556, 0.8095, 0.8311], ["O", 0.274, 0.5385, 0.8783], ["Zn", 0.1939, 0.0048, 0.6256], ["O", 0.844, 0.1879, 0.674], ["O", 0.4337, 0.4924, 0.8316], ["O", 0.0908, 0.9633, 0.887], ["O", 0.0023, 0.2095, 0.8725], ["O", 0.0227, 0.0333, 0.9623], ["O", 0.7078, 0.3412, 0.6173], ["La", 0.4561, 0.2916, 0.8362], ["O", 0.3743, 0.0464, 0.8198], ["O", 0.8469, 0.674, 0.9608], ["Zn", 0.8829, 0.5368, 0.8139], ["O", 0.8837, 0.7129, 0.7133], ["O", 0.2408, 0.2506, 0.9134], ["O", 0.6991, 0.3777, 0.8218], ["O", 0.5188, 0.4865, 0.9016], ["O", 0.8259, 0.1915, 0.9598], ["O", 0.4277, 0.0252, 0.9131], ["Zn", 0.0065, 0.0931, 0.7469], ["La", 0.6712, 0.9268, 0.6729], ["N", 0.3964, 0.0908, 0.6107], ["O", 0.1098, 0.513, 0.9308], ["Zn", 0.6897, 0.21, 0.6892], ["O", 0.7468, 0.756, 0.8809], ["O", 0.2851, 0.9, 0.698], ["O", 0.6733, 0.8397, 0.6209], ["O", 0.1779, 0.3497, 0.6175], ["O", 0.8579, 0.3481, 0.9024], ["O", 0.1588, 0.8305, 0.9612], ["Zn", 0.9998, 0.1021, 0.8315], ["La", 0.3674, 0.5309, 0.6458], ["O", 0.1993, 0.7927, 0.8587], ["La", 0.725, 0.7814, 0.7418], ["La", 0.018, 0.4214, 0.6965], ["La", 0.8874, 0.4869, 0.9414], ["O", 0.3466, 0.1499, 0.9624], ["O", 0.2159, 0.0968, 0.6613], ["Zn", 0.8117, 0.9696, 0.8735], ["Zn", 0.9036, 0.8508, 0.7992], ["La", 0.6797, 0.9675, 0.8098], ["O", 0.0193, 0.0008, 0.6146], ["La", 0.6389, 0.3148, 0.7729], ["O", 0.2217, 0.5205, 0.7956], ["O", 0.55, 0.229, 0.8728], ["O", 0.1038, 0.5727, 0.7328]]}, "definitions": "The barrier for holes is the channel's valence edge less the insulator's, and that for electrons is the insulator's conduction edge less the channel's. By our own rule, the glass's valence edge passes over one filled level for every 20 anions, which in oxides usually puts it 0.2 to 0.7 eV under the highest, and with nitrogen can put it further. Its conduction edge passes over up to as many empty levels that are spread over fewer than ten atoms.", "run_times": ["r²SCAN and HSE06 on the channel's crystal (4 atoms): 11 s on 16 vCPUs (Intel Xeon).", "melt, quench and vibrations of the glass with PET-MAD, 6 runs (98 atoms): 1,803 to 2,011 s each on 4 vCPUs (AMD EPYC).", "r²SCAN relaxation of the glass in the DFT code, 6 runs (98 atoms): 229 to 930 s each on 16 vCPUs (AMD EPYC, Intel Xeon).", "levels of the glass in the DFT code, once with HSE06 and twice with dielectric-dependent PBE0, 6 runs (98 atoms): 443 to 724 s each on 16 vCPUs (AMD EPYC, Intel Xeon).", "melt and quench of the insulator on the channel with PET-MAD, 10 runs (284 atoms): 761 to 2,189 s each on 16 vCPUs (AMD EPYC, Intel Xeon).", "r²SCAN relaxation of the stack in the DFT code, 10 runs (374 atoms): 537 to 1,206 s each on 16 vCPUs (AMD EPYC, Intel Xeon)."]}